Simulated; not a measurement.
{"formula": "MgZnO2", "space_group": "Pmc2_1", "property": "a dopant's or impurity's charge states, levels and formation energy", "of": {"defect": "Si on Mg's site"}, "series": ["Guests on Mg's site in MgZnO2 (Pmc2_1)", "Si on Mg's site in different crystals"], "results": {"r²SCAN": {"method": {"name": "r²SCAN supercell at one k-point, searched from several starting structures in PBEsol, corrected for its size, and set against HSE06's band edges, with the energies of the states that are stable or nearly so from a larger supercell of 160 atoms", "program": "VASP 6.6.1 for the supercells and the alignment of the band edges, and our DFT code for the host's permittivities, gap in HSE06 and competing phases, with our own scripts for the search, the relaxations and the size correction", "known_error": "As it's run here, against 16 measured levels of s and p elements on a site (12 in Si or Ge), this method was 0.09 eV off on average, or 7% of the gap (34% at worst), where guessing mid-gap is 31% off. That passed our mark. It gave no value for 2 more. The tests of the method as it's run here weren't blind: the calculation, and our rules for which values count, were refined after results on those cases had been seen, though nothing was fitted to them. Formation energies were checked only for 8 interstitial 3d metals in Si, and were 0.43 eV (16%) from measured ones on average, and mostly too low.", "formation_energies": "They are VASP's, all lowered by 0.21 eV, which is our DFT code's difference from it on single points at a charge of +2, each with its own elements. That is because VASP's PAW files here are lighter."}, "values": {"host_band_gap_in_HSE06_eV": 3.87, "stable_charges": [2, 1], "further_charges_may_be_stable": true, "transition_levels": [{"charges": "+2/+1", "above_valence_band_eV": null, "below_conduction_band_eV": null}], "formation_energy_with_fermi_level_at_valence_band_top_eV": {"+2": -5.04, "+1": null}, "formation_energy_with_fermi_level_in_mid_gap_eV": -1.18, "growth_for_these_energies": {"favours_the_defect": "most", "chemical_potentials_from_elements_at_0_K_eV": {"Si": -3.1, "Mg": -2.66}, "in_equilibrium_with": ["the phases into which the crystal would decompose, in its place", "elemental Zn", "solid ZnO from the Materials Project", "solid MgO from the Materials Project", "solid Mg₂SiO₄ from the Materials Project"]}}, "bader_charges": {"method": "Bader's partition of r²SCAN's density in our DFT code, on VASP's structures and spins, in units of e. They are usually much smaller than formal charges.", "by_the_cell's_charge": {"+2": {"guest": 3.3, "atom_that_it_replaces": 1.74, "nearest_neighbours": [{"element": "O", "count": 4, "mean_charge": -1.59, "in_the_perfect_crystal": -1.5}]}}}, "second_code": {"method": "Our DFT code repeated the stable states in r²SCAN as single points on VASP's structures and spins, with its own PAW files and its own energies of the elements. It then searched each for a lower electronic state, with the spin free and the atoms held. The structures, the band edges, any change in a larger supercell and any hydrogen-like estimate are taken from the first calculation, so those aren't checked.", "formation_energy_from_the_elements_in_mid_gap": {"dft_eV": -1.61, "difference_as_percent": -14.8}, "search_by_charge": {"+2": "It found no state more than 0.05 eV lower."}}}, "HSE06": {"method": {"name": "HSE06 supercell at one k-point, with the atoms relaxed from where r²SCAN left them after a search in PBEsol, and corrected for its size, with r²SCAN's changes of energy in a larger supercell of 160 atoms", "program": "Our DFT code, after the semilocal runs in VASP 6.6.1, with our own scripts for the search, the relaxations and the size correction", "known_error": "As it's run here, against 18 measured levels of s and p elements on a site (13 in Si or Ge), this method was 0.08 eV off on average, or 9% of the gap (36% at worst), and mostly too high, where guessing mid-gap is 32% off. That passed our mark. The tests of the method as it's run here weren't blind: the calculation, and our rules for which values count, were refined after results on those cases had been seen, though nothing was fitted to them."}, "values": {"host_band_gap_eV": 3.87, "stable_charges": null, "transition_levels": [{"charges": "+2/+1", "above_valence_band_eV": null, "below_conduction_band_eV": null}, {"charges": "+1/0", "above_valence_band_eV": null, "below_conduction_band_eV": null}]}}, "DD-RSH-CAM": {"method": {"name": "DD-RSH-CAM supercell at one k-point, with the atoms relaxed from where r²SCAN left them after a search in PBEsol, and corrected for its size, with r²SCAN's changes of energy in a larger supercell of 160 atoms", "program": "Our DFT code, after the semilocal runs in VASP 6.6.1, with our own scripts for the search, the relaxations and the size correction", "known_error": "As it's run here, against 16 measured levels of s and p elements on a site (13 in Si or Ge), this method was 0.10 eV off on average, or 10% of the gap (42% at worst), and mostly too high, where guessing mid-gap is 31% off. That passed our mark. It gave no value for 2 more. The tests of the method as it's run here weren't blind: the calculation, and our rules for which values count, were refined after results on those cases had been seen, though nothing was fitted to them."}, "values": {"host_band_gap_eV": 5.73, "stable_charges": null, "transition_levels": [{"charges": "+2/+1", "above_valence_band_eV": null, "below_conduction_band_eV": null}, {"charges": "+1/0", "above_valence_band_eV": null, "below_conduction_band_eV": null}]}}}, "formation_energy_from_the_elements_in_mid_gap": {"about": "The guest comes from its element at 0 K, and any atom that it replaces returns to its own, so no compound limits their chemical potentials. The Fermi level is in the middle of HSE06's gap, and each method has its own lowest charge there. The elements have r²SCAN's structures and magnetic orders in each method, but for weak moments and moves worth under 0.05 eV, and any change that r²SCAN found in a larger supercell is added in each. Unless it's noted otherwise, the r²SCAN and rev-vdW-DF2 values are VASP's, shifted by our DFT code's difference from it on single points in r²SCAN. The HSE06 value comes from the same code and supercells as its levels, with no dispersion forces. The rev-vdW-DF2 value comes from single points in VASP on r²SCAN's structures and spins, at each charge within 0.5 eV of the lowest in r²SCAN. HSE06's and rev-vdW-DF2's formation energies haven't been checked against measurements. The shift of VASP's values is 0.21 eV downwards.", "r²SCAN": {"program": "VASP, shifted towards our DFT code", "charge": 2, "energy_eV": -1.61}, "HSE06": {"program": "our DFT code", "charge": 2, "energy_eV": -1.82, "by_charge_with_fermi_level_at_valence_band_top_eV": {"+2": -5.68}}, "rev-vdW-DF2": {"program": "VASP, shifted towards our DFT code", "charge": 2, "energy_eV": -1.53}, "agreement": {"on_the_sign": "they agree", "spread_eV": 0.29, "spread_as_percent_of_the_mean_size": 18}}, "explaining_quantities": {"about": "These are for the first supercell, and the charges that came out stable, except those whose energy is only an estimate. Each functional relaxes from the last one's structure, and stops once it's predicted to gain under 8 meV more (16 in r²SCAN, after its first step), so distances may be a few hundredths of an Å off its own minimum, or still the last one's. One k-point can split bonds that should be equal, by as much as 6% for a soft centre in a narrow gap, and so a splitting of that size doesn't show a real distortion. A guest's move off its site may be false too. Orbitals are Kohn–Sham ones at the supercell's one k-point, which misses the band edges, and count from that functional's own valence-band top with no correction for the cell's charge, so they aren't transition levels. The nearest atoms needn't all be bonded.", "host_band_edges_on_r²SCAN's_structure_with_the_mean_potentials_aligned": {"r²SCAN": {"valence_band_top_eV": 0.0, "conduction_band_bottom_eV": 2.66}, "HSE06": {"valence_band_top_eV": -0.92, "conduction_band_bottom_eV": 2.95}}, "host_static_permittivity_in_r²SCAN_principal_values": [6.5, 6.9, 7.7], "r²SCAN": {"moments_and_shares": "within VASP's atomic spheres", "nearest_atoms_of_the_replaced_atom_Å": {"O": [1.96, 1.96, 1.97, 1.97]}, "by_charge": {"+2": {"nearest_atoms_Å": {"O": [1.66, 1.66, 1.66, 1.66]}, "guest_off_its_site_Å": 0.03, "largest_move_of_a_host_atom_Å": 0.31, "the_cell's_moment_μB": 0, "highest_filled_orbital": {"eV": -0.19, "percent_on_the_guest": 0}, "lowest_empty_orbital": {"eV": 3.25, "percent_on_the_guest": 1}}}}, "HSE06": {"moments_and_shares": "Hirshfeld's and Voronoi's, in our DFT code", "nearest_atoms_of_the_replaced_atom_Å": {"O": [1.96, 1.96, 1.97, 1.98]}, "by_charge": {"+2": {"is_settled": false, "nearest_atoms_Å": {"O": [1.66, 1.66, 1.66, 1.66]}, "guest_off_its_site_Å": 0.03, "largest_move_of_a_host_atom_Å": 0.32, "the_cell's_moment_μB": 0, "highest_filled_orbital": {"eV": -0.19, "percent_on_the_guest": 0}, "lowest_empty_orbital": {"eV": 4.49, "percent_on_the_guest": 1}}}}, "DD-RSH-CAM": {"moments_and_shares": "Hirshfeld's and Voronoi's, in our DFT code", "nearest_atoms_of_the_replaced_atom_Å": {"O": [1.96, 1.96, 1.96, 1.97]}, "by_charge": {"+2": {"is_settled": false, "nearest_atoms_Å": {"O": [1.64, 1.64, 1.65, 1.64]}, "guest_off_its_site_Å": 0.02, "largest_move_of_a_host_atom_Å": 0.33, "the_cell's_moment_μB": 0, "highest_filled_orbital": {"eV": -0.23, "percent_on_the_guest": 0}, "lowest_empty_orbital": {"eV": 6.37, "percent_on_the_guest": 1}}}}}, "structure": {"host": {"relaxed_in": "r²SCAN", "relaxed_by": "our DFT code", "cell": {"a": 3.265, "b": 5.614, "c": 5.153}, "sites": [["Mg", "2a", 0, 0.1706, 0], ["Zn", "2b", 0.5, 0.333, 0.5002], ["O", "2a", 0, 0.1638, 0.6163], ["O", "2b", 0.5, 0.3324, 0.1146]], "starting_structure": "an ordered model of a disordered alloy, made by putting other elements into a structure from the Materials Project or the Crystallography Open Database and relaxing it with the learned potential PET-OMat"}, "defect_in_r²SCAN": {"supercell_vectors_Å": [[-6.529, 5.614, 5.153], [-6.529, 5.614, -5.153], [-6.529, -5.614, 5.153]], "the_16_nearest_atoms_from_the_guest_by_charge_Å": {"+2": [["O", 1.38, 0.77, 0.52], ["O", -0.01, -1.57, 0.56], ["O", -1.38, 0.77, 0.51], ["O", 0.0, -0.03, -1.66], ["Mg", 0.0, -1.91, -2.53], ["Mg", 0.0, -1.87, 2.6], ["O", 0.0, -0.02, 3.21], ["Zn", 1.69, 0.96, -2.56], ["Zn", -1.7, 0.96, -2.57], ["Mg", 3.25, 0.0, 0.03], ["Mg", -3.25, 0.0, 0.03], ["Zn", 1.62, 0.92, 2.68], ["Zn", -1.62, 0.92, 2.68], ["Zn", 1.59, 2.86, 0.01], ["Zn", -1.6, 2.86, 0.01], ["Zn", 1.71, -2.82, 0.01]]}}}, "notes": {"on all the methods": ["Charges from +2 to 0 were calculated, in a supercell of 64 atoms whose images lie 10.0 Å apart. There, at one mean-value k-point, away from Γ, VASP relaxed 18 defect structures with PBEsol, and then, with r²SCAN, the best at each charge that the defect held. A relaxation stops, often at its first step in the second functional, once it is predicted to gain under 4 meV more in the first or 8 meV in the second (16 after its first step), and that gain is counted. One that runs out of steps may have up to 50 meV left. The size correction (after Kumagai and Oba) uses a static permittivity of 6.5 to 7.7 by axis. Of the structures in PBEsol, 4 began from random distortions, at a charge of +2. Where PBEsol left other forms near the best there, the lowest few were relaxed in r²SCAN too. Last, one in PBEsol began from the best structure of a nearby charge. That stage found no clearly lower state that is counted.", "Only the nearest neighbours are listed, so longer bonds may be left out.", "Every value leaves out spin–orbit coupling, which in r²SCAN hardly changes the host's gap.", "The host was relaxed with its symmetry kept. On a coarser k-mesh that both codes took, VASP's gap with the supercell's PAW files differs from our DFT code's in HSE06 by −0.040 eV (−1.0%), and in DD-RSH-CAM by −0.059 eV (−1.0%). The conduction-band bottom is set by our DFT code's gap, so depths below it from VASP's cells would change by as much against VASP's own.", "DD-RSH-CAM's share of exact exchange comes from the electronic permittivity in r²SCAN, and wasn't made self-consistent. Fitted to the screening in the random-phase approximation on r²SCAN's bands, its inverse range is 1.39 Å⁻¹.", "The search can still miss a lower structure. In 91 settled defects of a random sample, twelve further random starting structures at each charge that they held lowered the least energy at some Fermi level by over 0.1 eV in 11, in r²SCAN's first supercell. The median of those falls was 0.4 eV (17% of the gap), and the largest 1.9 eV. Counting unstable charges too, 27 of 424 states fell by over 0.1 eV. This record's values include no such further random structures.", "To scale any error here, 0.1 eV is 2.6% of this crystal's gap in HSE06. The tests and other runs of ours that the methods' notes cite mostly used earlier builds of the programs."], "on r²SCAN": ["Aligned by the mean electrostatic potential, HSE06's valence-band top lies 0.92 eV below r²SCAN's, and its conduction-band bottom 0.29 eV above r²SCAN's, whose gap is 2.66 eV with the supercell's settings. Unless it is said below, a deep level stays put while those edges move, so its depth changes by that edge's shift.", "With r²SCAN, VASP also relaxed the states that are stable or nearly so in a larger supercell, of 160 atoms whose images lie 13.1 Å apart, and corrected them likewise. That changed their energies by −0.05 eV at +2. The results include those changes, while the structures are the first cell's. Any other charge takes the change of the nearest one that was repeated. Counting from the valence-band top, the first cell alone gave (+2/+1) not settled; (+1/0) not settled.", "The level (+2/+1) isn't settled: at a charge of +1, no state was found that holds its electron, but with a calculated band mass of 0.3 free-electron masses that would be bound too tightly for a hydrogen-like model. It isn't known whether the defect can turn negative.", "At a charge of +2, it has 4 O at 1.66 Å, where Mg had 4 O at 1.97 Å.", "These energies put the crystal 51 meV per atom above its competing phases of other formulas, so it is taken as level with them, which narrows the chemical potentials' range or fixes them.", "These further numbers aren't settled. With a calculated band mass of 0.3 free-electron masses, a hydrogen-like model would bind the electron at a charge of +1 by roughly 0.34 eV, though it doesn't hold for so tight an orbit.", "Whether a charge more negative than +1 is stable isn't known, since that turns on an energy that this method can't give.", "These numbers aren't settled, and are only for information. With the Fermi level at the valence-band top, the formation energy came out at −1.43 eV or less at a charge of +1 and 2.35 eV or less at 0. A bound isn't a run's energy, but that of the next charge with a weakly bound carrier added.", "O₂ is taken as no richer than at 1000 K and 1 bar, and all else is at 0 K. With the Fermi level less than 2.52 eV above the valence-band top its energy is below zero, so it would form until it had pushed the Fermi level back. No growth is in equilibrium with so unstable a crystal. ", "HSE06 often makes so wide a gap too narrow, by a few tenths of an eV or, in the widest, by over 2 eV, so levels may lie further from one edge or both than is given, and one just inside the true gap may be missed. The edges' error also passes into the formation energies of charged states, and of those with a shallow or localised carrier.", "The chemical potentials rest on energies at 0 K in r²SCAN, by our DFT code, of the elements, the host and any competing phases, each relaxed within its symmetry and searched for lower magnetic states in small cells. Those phases were picked from lists of known and predicted crystals by earlier calculations and learned potentials' estimates, so one may have been missed. Unmeasured cells that seem to be only the host with a little of the guest weren't counted."], "on HSE06": ["Our DFT code then relaxed the perfect cell and three of the defect's structures in HSE06, on the same lattice. The perfect cell's atoms moved by up to 0.01 Å, which gained 0.01 eV, and the defect's structures were given the same moves beforehand. The valence-band top and the gap of 3.87 eV are HSE06's by our DFT code for the crystal's own cell, whose atoms were relaxed likewise, but on a k-mesh and with its symmetry kept. That hardly changed the gap.", "At each structure's end our DFT code searched for a lower electronic state, with the net spin free. The atoms were held in that search, so it can miss a state that is lower only once they have moved. For the states that count it found none more than 0.03 eV lower.", "With r²SCAN, VASP also relaxed the states that are stable or nearly so in a larger supercell, of 160 atoms whose images lie 13.1 Å apart, and corrected them likewise. That changed their energies by −0.05 eV at +2. HSE06 wasn't run in that cell, and its energies at those charges are given the same changes. Any other charge takes the change of the nearest one that was repeated.", "As the Fermi level rises through the gap, the defect's charge seems to go from +2 to +1, then 0. (+2/+1) isn't settled: at a charge of +1, no state was found that holds its electron, but with a calculated band mass of 0.3 free-electron masses that would be bound too tightly for a hydrogen-like model. (+1/0) isn't settled: at a charge of +1, no state was found that holds its electron, but with a calculated band mass of 0.3 free-electron masses that would be bound too tightly for a hydrogen-like model. It isn't known whether the defect can turn negative.", "Counting from the valence-band top, the study from r²SCAN's energies, in the same gap, has (+2/+1) not settled; (+1/0) not settled. Not all of that study's levels are settled.", "At a charge of +2, it has 4 O at 1.66 Å, where Mg had 4 O at 1.97 Å.", "In HSE06 some of the charge is in a band at a charge of +1, so that state is left out.", "The defect's own relaxation in HSE06 gained 0.01 eV at +2 and 0.01 eV at 0.", "These further numbers aren't settled. A state at a charge of +1 isn't counted, since some of the charge is in a band. If it is counted, then by HSE06's own states, at +2, +1 and 0, (+2/+1) lies 0.20 eV below the conduction-band bottom, and (+1/0) lies 1.51 eV inside the conduction band. The energy of so spread an electron depends on the cell. At its one k-point, the perfect crystal's lowest empty level lies 0.88 eV above the conduction-band bottom, and the electron gains up to 0.17 eV by exchange with itself.", "HSE06 often makes so wide a gap too narrow, by a few tenths of an eV or, in the widest, by over 2 eV, so levels may lie further from one edge or both than is given, and one just inside the true gap may be missed."], "on DD-RSH-CAM": ["Our DFT code then relaxed the perfect cell and three of the defect's structures in DD-RSH-CAM, on the same lattice. The perfect cell's atoms moved by up to 0.01 Å, which gained 0.01 eV, and the defect's structures were given the same moves beforehand. The valence-band top and the gap of 5.73 eV are DD-RSH-CAM's by our DFT code for the crystal's own cell, whose atoms were relaxed likewise, but on a k-mesh and with its symmetry kept. That widened the gap by 0.01 eV. DD-RSH-CAM's share of exact exchange falls from 100% at short range to 30% at long range, which is the inverse of the crystal's electronic permittivity, and is half way between at 0.3 Å.", "At each structure's end our DFT code searched for a lower electronic state, with the net spin free. The atoms were held in that search, so it can miss a state that is lower only once they have moved. For the states that count it found none more than 0.03 eV lower.", "With r²SCAN, VASP also relaxed the states that are stable or nearly so in a larger supercell, of 160 atoms whose images lie 13.1 Å apart, and corrected them likewise. That changed their energies by −0.05 eV at +2. DD-RSH-CAM wasn't run in that cell, and its energies at those charges are given the same changes. Any other charge takes the change of the nearest one that was repeated.", "As the Fermi level rises through the gap, the defect's charge seems to go from +2 to +1, then 0. (+2/+1) isn't settled: at a charge of +1, no state was found that holds its electron, but with a calculated band mass of 0.3 free-electron masses that would be bound too tightly for a hydrogen-like model. (+1/0) isn't settled: at a charge of +1, no state was found that holds its electron, but with a calculated band mass of 0.3 free-electron masses that would be bound too tightly for a hydrogen-like model. It isn't known whether the defect can turn negative.", "Counting from the valence-band top, the study from r²SCAN's energies, in HSE06's gap of 3.9 eV, has (+2/+1) not settled; (+1/0) not settled. Not all of that study's levels are settled.", "At a charge of +2, it has 4 O at 1.64 Å, where Mg had 4 O at 1.97 Å.", "At a charge of 0 it can rearrange, but the best such structure that was found misses being stable by 0.80 eV where it comes nearest: it has 3 O at 1.72 Å, where Mg had 4 O at 1.97 Å (of which 1 O is now 3.05 Å away), and one O atom has moved 1.0 Å away from the defect's site.", "In DD-RSH-CAM some of the charge is in a band at a charge of +1, so that state is left out.", "The defect's own relaxation in DD-RSH-CAM gained 0.03 eV at +2 and 0.04 eV at 0.", "These further numbers aren't settled. A state at a charge of +1 isn't counted, since some of the charge is in a band. If it is counted, then by DD-RSH-CAM's own states, at +2, +1 and 0, (+2/+1) lies 0.61 eV below the conduction-band bottom, and (+1/0) lies 1.07 eV inside the conduction band. The energy of so spread an electron depends on the cell. At its one k-point, the perfect crystal's lowest empty level lies 0.90 eV above the conduction-band bottom, and the electron gains up to 0.57 eV by exchange with itself.", "In our tests on oxides of Zn, Cd or main-group metals, DD-RSH-CAM's gap was usually wider than the measured one, in nine of them by 0.7 eV on average. So this gap may be too wide, and levels may lie nearer one edge or both than is given."]}, "run_times": ["HSE06 single point, with a search for lower states, in our DFT code (64 atoms): 159 s on 8 vCPUs (AMD EPYC).", "HSE06 relaxation, with a search for lower states, in our DFT code, 4 runs (64 atoms): 133 to 981 s each on 8 vCPUs (AMD EPYC, Intel Xeon).", "HSE06 band edges of the host in our DFT code (8 atoms): 12 s on 16 vCPUs (AMD EPYC).", "HSE06 relaxation of the host's own cell in our DFT code (8 atoms): 16 s on 8 vCPUs (AMD EPYC).", "HSE06 band edges of the host in our DFT code (8 atoms): 24 s on 8 vCPUs (AMD EPYC).", "DD-RSH-CAM single point, with a search for lower states, in our DFT code (64 atoms): 240 s on 8 vCPUs (AMD EPYC).", "DD-RSH-CAM relaxation, with a search for lower states, in our DFT code, 4 runs (64 atoms): 191 to 1,191 s each on 8 vCPUs (AMD EPYC, Intel Xeon).", "DD-RSH-CAM band edges of the host in our DFT code (8 atoms): 14 s on 16 vCPUs (AMD EPYC).", "DD-RSH-CAM relaxation of the host's own cell in our DFT code (8 atoms): 81 s on 8 vCPUs (Intel Xeon).", "DD-RSH-CAM band edges of the host in our DFT code (8 atoms): 54 s on 8 vCPUs (Intel Xeon).", "HSE06 single point of a reference in our DFT code, 2 runs (2 atoms): 11 to 24 s each on 8 vCPUs (AMD EPYC).", "r²SCAN single point, with a search for lower states, in our DFT code, 2 runs (64 atoms): 26 to 29 s each on 8 vCPUs (AMD EPYC).", "r²SCAN single point of a reference in our DFT code, 2 runs (2 atoms): 3 to 4 s each on 8 vCPUs (AMD EPYC)."]}